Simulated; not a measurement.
{"formula": "Pb(AsF6)F", "space_group": "P-1", "property": "electronic permittivity and Born charges", "method": {"name": "HSE06 perturbation theory, with the ions held, on the structure from r²SCAN+rVV10", "program": "dft", "known_error": "In our tests of HSE06 on 19 crystals without moments, the electronic permittivity was typically 2% from the measured one, and at worst 35% too low."}, "notes": ["The indices and the reflectance, at normal incidence, hold well below the gap and above the vibrations, and the polarisability is by Clausius and Mossotti's relation. A single permittivity is a mean over directions, and the single index and the reflectance follow from the mean electronic permittivity. The principal indices are listed lowest first, and the birefringence is their spread.", "Tensors have x along a and y in the plane of a and b, and a Born tensor is that of the atom at its site's listed position, with a row for each direction of the field. An element's sites are numbered in the structure's order.", "The structure's stability wasn't tested in HSE06.", "The values leave out spin–orbit coupling.", "The remaining notes are on the crystal's structure and ground state.", "Without spin–orbit coupling, the gap in r²SCAN+rVV10 of a halide of Tl or Pb is typically about 10% too narrow.", "With spin–orbit coupling a gap in r²SCAN+rVV10 is usually too narrow, so it needn't be nearer the real one than the gap without."], "structure": {"cell": {"a": 4.608, "b": 7.194, "c": 7.355, "alpha": 106.36, "beta": 101.82, "gamma": 90.48}, "sites": [["Pb", "2i", 0.1753, 0.3466, 0.2914], ["As", "2i", 0.3508, 0.1868, 0.7858], ["F", "2i", 0.0702, 0.063, 0.8395], ["F", "2i", 0.1261, 0.185, 0.563], ["F", "2i", 0.2106, 0.4062, 0.8941], ["F", "2i", 0.2807, 0.5753, 0.5892], ["F", "2i", 0.3684, 0.6877, 0.2668], ["F", "2i", 0.4266, 0.8002, 0.9886], ["F", "2i", 0.4831, 0.9678, 0.6798]], "relaxed_in": "r²SCAN+rVV10", "starting_structure": "a measured one from the Crystallography Open Database"}, "values": {"electronic_permittivity": 2.53, "refractive_index": 1.59, "principal_refractive_indices": [1.574, 1.589, 1.607], "birefringence": 0.034, "reflectance_below_the_gap": 0.052, "electronic_polarisability_Å3_per_formula_unit": 9.2, "electronic_permittivity_tensor": [[2.57, 0, -0.02], [0, 2.48, 0.01], [-0.02, 0.01, 2.53]], "born_charges_e": [{"site": "Pb", "mean": 3.13, "tensor": [[3.47, 0.06, -0.04], [0, 2.84, 0.14], [-0.13, 0.15, 3.08]]}, {"site": "As", "mean": 4.32, "tensor": [[4.16, -0.09, -0.21], [0.1, 4.37, -0.06], [0.05, -0.09, 4.44]]}, {"site": "F1", "mean": -0.98, "tensor": [[-1.06, -0.37, 0.11], [-0.38, -1.09, 0], [0.06, -0.03, -0.79]]}, {"site": "F2", "mean": -1.01, "tensor": [[-0.7, 0.05, -0.13], [0.05, -0.91, 0.47], [-0.16, 0.37, -1.43]]}, {"site": "F3", "mean": -0.99, "tensor": [[-0.87, 0.33, 0.15], [0.28, -1.14, -0.07], [0.11, -0.04, -0.96]]}, {"site": "F4", "mean": -1.47, "tensor": [[-2.13, 0.01, 0.04], [0.01, -0.76, -0.43], [0.01, -0.43, -1.5]]}, {"site": "F5", "mean": -1.0, "tensor": [[-1.09, -0.45, 0.12], [-0.52, -1.23, 0.13], [0.13, 0.19, -0.68]]}, {"site": "F6", "mean": -1.01, "tensor": [[-0.92, 0.08, -0.17], [0.04, -0.68, 0.07], [-0.22, 0.11, -1.42]]}, {"site": "F7", "mean": -0.99, "tensor": [[-0.87, 0.4, 0.14], [0.42, -1.38, -0.25], [0.14, -0.23, -0.74]]}]}, "ground_state": {"method": "r²SCAN+rVV10", "program": "dft", "energy_above_hull_meV_per_atom": 0, "magnetic_order": "none"}, "run_times": {"this_property": ["HSE06 single point (18 atoms, 12 k-points): 10 s on 16 vCPUs (AMD EPYC).", "HSE06 DFPT permittivity and Born charges with their ground state (18 atoms, 12 k-points, further k-points of its own for the field's response): 73 s on 16 vCPUs (AMD EPYC).", "Together these used 22 vCPU-minutes."]}}